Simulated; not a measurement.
{"formula": "Lu2Ti2O7", "space_group": "C2/m", "property": "surface energy and band edges", "of": {"face": "(1 1 1)", "termination": "O, with O at 0.41 Å and Lu at 0.55 Å beneath it as cut"}, "method": {"name": "r²SCAN on a slab, with HSE06 for the band edges that are marked so", "program": "dft", "known_error": "In our tests on ten faces, ionisation energies were on average 0.4 eV off in HSE06 and 0.8 in r²SCAN, and up to 1.1 and 1.7 too low (MgO), and seven faces' affinities 0.3 and 0.4 eV off on average, and up to 0.9 and 1.2; the surface energy is untested."}, "notes": ["The cut breaks 4.4 Lu–O (2.16 Å) and 4.4 Ti–O (1.87 Å) bonds per nm², for the two new faces together.", "The slab is bare and stoichiometric. A learned potential (PET-OMat) chose its cut and starting positions, from which r²SCAN relaxed it, with its middle held. A reconstruction may have been missed.", "The remaining notes are on the crystal's structure and ground state.", "In a wide-gap oxide of Ti, V, Nb, Ta, Mo or W, the gap in r²SCAN is typically 0 to 15% below the measured edge of absorption, by our tests."], "values": {"surface_energy_J_per_m2": 1.1, "ionisation_energy_eV": 6.58, "electron_affinity_eV": 2.45, "ionisation_energy_hse06_eV": 7.43, "electron_affinity_hse06_eV": 1.88, "gap_at_face_eV": 4.13, "tensile_surface_stress_averaged_over_directions_N_per_m": 0.2, "outer_atoms_move_out_from_slab_middle_A": {"O": -0.07}}, "structure": {"cell": {"a": 6.604, "b": 9.221, "c": 5.217, "beta": 100.91}, "sites": [["Lu", "4g", 0, 0.3115, 0], ["Ti", "4i", 0.2488, 0, 0.3995], ["O", "2c", 0, 0, 0.5], ["O", "4i", 0.4271, 0, 0.7246], ["O", "8j", 0.2315, 0.1658, 0.2053]], "relaxed_in": "r²SCAN", "starting_structure": "a calculated one from the Alexandria database", "slab": {"atoms": 55, "thickness_A": 17.1, "surface_cell": {"a": 5.67, "b": 8.12, "gamma": 81.1}}}, "ground_state": {"method": "r²SCAN", "program": "dft", "energy_above_hull_meV_per_atom": 21, "magnetic_order": "none"}, "notes_on_the_results": {"notes": ["The remaining notes are on the crystal's structure and ground state.", "The crystal lies 21 meV per atom above another structure of this formula, one built by analogy with a form of Tb₂Ti₂O₇, in space group P2_1."]}, "run_times": {"this_property": ["The learned potential PET-OMat, first guess at the structure, which DFT may not use (11 atoms): 11 s on 4 vCPUs (AMD EPYC).", "The learned potential PET-OMat, screening and relaxations of candidate slabs, 3 runs (at most 128 atoms): from 37 s (1 face) to 9.7 min (14 faces) on 16 vCPUs (AMD EPYC), summing to 12 min.", "r²SCAN relaxation in a fixed cell, 6 runs (cell with vacuum): from 13 s (22 atoms, 12 k-points, 5 steps) to 53 s (66 atoms, 6 k-points, 7 steps) on 16 vCPUs, summing to 3.0 min.", "r²SCAN single point, 5 runs (cell with vacuum): from 16 s (33 atoms, 16 k-points) to 37 s (66 atoms, 12 k-points) on 16 vCPUs, summing to 1.9 min.", "r²SCAN single point, 7 runs: from 11 s (11 atoms, 84 k-points) to 36 s (22 atoms, 16 k-points, cell with vacuum) on 4 vCPUs (AMD EPYC), summing to 2.7 min.", "r²SCAN single point with band energies, 3 runs (cell with vacuum): from 31 s (33 atoms, 16 k-points, bands at 38 k-points) to 66 s (55 atoms, 12 k-points, bands at 29 k-points) on 16 vCPUs (AMD EPYC), summing to 2.5 min.", "r²SCAN single point with band energies, 2 runs (11 atoms, bands at 1 k-point): 6 s (36 k-points) and 10 s (48 k-points) on 4 vCPUs (AMD EPYC).", "HSE06 single point with band energies (11 atoms, 36 k-points, bands at 7 k-points): 15 s on 16 vCPUs (AMD EPYC).", "HSE06 single point, 3 runs (cell with vacuum): from 33 s (22 atoms, 9 k-points) to 56 s (33 atoms, 6 k-points) on 16 vCPUs (AMD EPYC), summing to 2.2 min.", "Together these used 6.1 vCPU-hours.", "These runs were for 3 cuts of its faces together."]}}